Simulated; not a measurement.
{"formula": "Ca3AgAu", "space_group": "Pm", "property": "plasma frequency and Fermi velocity", "method": {"name": "r²SCAN", "program": "The DFT code and BoltzTraP2 26.3.1", "known_error": "In our tests on 28 metals, its plasma frequencies missed the measured ones by 13% in the median and were mostly too high, most of all in the magnets Fe and FeSn, at 1.7 and 2.6 times the measured."}, "notes": ["BoltzTraP2 interpolated the bands from 1404 irreducible k-points. The sums over the Fermi surface are at 300 K, without spin–orbit coupling. The plasma frequency is Drude's, unscreened. All electrons are taken to have one mean free path λ, which isn't calculated. Correlations that make electrons heavier are left out."], "caution": "The crystal's structure or ground state is in some doubt; see the notes after the results.", "structure": {"cell": {"a": 7.97, "b": 4.202, "c": 9.254, "beta": 103.65}, "sites": [["Ca", "1a", 0, 0, 0], ["Ca", "1a", 0.0344, 0, 0.5177], ["Ca", "1a", 0.4092, 0, 0.8259], ["Ca", "1a", 0.5925, 0, 0.2224], ["Ca", "1b", 0.2628, 0.5, 0.3174], ["Ca", "1b", 0.6912, 0.5, 0.6308], ["Ag", "1b", 0.6823, 0.5, -0.0166], ["Ag", "1b", 0.8829, 0.5, 0.2758], ["Au", "1a", 0.4321, 0, 0.5115], ["Au", "1b", 0.3219, 0.5, 0.0238]], "relaxed_in": "r²SCAN", "starting_structure": "a calculated one from the Alexandria database"}, "values": {"plasma_frequency_eV": 2.56, "rms_fermi_velocity_1e5_m_per_s": 3.59, "resistivity_times_mean_free_path_1e-16_ohm_m2": 29.1, "lowest_plasma_frequency_eV": 2.43, "highest_plasma_frequency_eV": 2.76, "resistivity_times_mean_free_path_along_best_axis_1e-16_ohm_m2": 25.5, "resistivity_times_mean_free_path_along_worst_axis_1e-16_ohm_m2": 31.6}, "ground_state": {"method": "r²SCAN", "program": "dft", "energy_above_hull_meV_per_atom": 100, "magnetic_order": "none"}, "notes_on_the_results": {"notes": ["The plasma frequency is 2.76 eV at 2° from [101], 2.50 along b and 2.43 at 7° from [10−1], with a root mean square of 2.56. On their own k-mesh, these sums have 0.59 states per eV and atom at the Fermi level.", "The resistivity times λ is 25.5 × 10⁻¹⁶ Ω m² along [101], 30.9 along b and 31.6 at 8° from [10−1], with a harmonic mean of 29.1.", "The remaining notes are on the crystal's structure and ground state.", "The crystal's relaxation moved far from the starting structure."]}, "run_times": {"this_property": ["r²SCAN single point with band energies, 7 runs (10 atoms, 150 k-points): from 30 s (bands at 72 k-points) to 2.3 min (bands at 1,404 k-points) on 16 vCPUs (Intel Xeon), summing to 6.5 min.", "BoltzTraP2, band interpolation and Boltzmann transport, 4 runs (10 atoms, 6 bands): from 2 s (72 irreducible k-points) to 9 s (1,404 irreducible k-points) on 4 vCPUs (AMD EPYC), summing to 18 s.", "Together these used 1.8 vCPU-hours."]}}